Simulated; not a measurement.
{"fragment": "CCHCHC", "formula": "C4H2", "face": "Ir(100)", "about": "Part of a network of reactions for the thermal atomic layer deposition of Ir on itself. The slab was cut from the crystal at rev-vdW-DF2's lattice (a = 3.859 Å), and is 7.7 Å thick, with its lowest 60% of atoms held. In rev-vdW-DF2 its surface energy is 22% above that of the lowest face that was tried, (111). In rev-vdW-DF2's tests of this slab with Cl, CO and an adatom, a finer k-mesh than the energies' moved an energy of adsorption by up to 0.009 eV (0.5%), a wider cell (where the site was the same) by 0.02 eV (0.9%), and more held layers by 0.06 eV (3.3%), where the percentages are of those energies' mean size. This face is as it was cut. A real clean Ir(100) takes on a denser, nearly hexagonal top layer, which many adsorbates undo, and which wasn't calculated.", "method": "Plane-wave PAW DFT. rev-vdW-DF2 made the structures and vibrations, from starts that learned potentials proposed, and r²SCAN+rVV10, optB88-vdW and RPBE are single points on those structures. optB88-vdW is close kin to rev-vdW-DF2, so their agreement shows little, and RPBE has no dispersion, so it binds large fragments too weakly. A star marks what is adsorbed. Each fragment is alone in its cell on a clean face, where a film that grows is crowded and rough. Energies are electronic, with no zero-point energy unless they say so. The slab is Ir80, with its lowest 48 atoms held, in a cell of 1.19 nm² by 22.5 Å, with a dipole correction. Its k-mesh is 2×2 shifted for structures and 3×3 shifted for energies, which are extrapolated from a Gaussian smearing of 0.2 eV. Each energy had a search for lower electronic states. rev-vdW-DF2's also tested for a magnet, and the other methods have spin only where it found one. Free molecules and solids were relaxed in rev-vdW-DF2 too, in cells and meshes of their own, and each method has one cutoff for them and the slab. Atoms count as bonded within 1.22 times the sum of their covalent radii plus 0.1 Å, and hollows of different stacking aren't told apart. Wavenumbers are with the slab held still, so by the reduced mass the stretch of a bond to one of its atoms is too low, by up to about half where that atom is much the lighter.", "search": "The learned potential PET-MAD relaxed 112 starts, which were made by docking it at random sites. It then tried 64 changes to the lowest. Another learned potential relaxed 144 more starts. DFT relaxed 4 of the proposed structures.", "known_errors": ["Against 9 binding energies of H, O and small molecules on Ru, Rh and Ir, derived from measurements, the mean absolute error was 0.33 eV (29% of the mean size) in rev-vdW-DF2, 0.49 (43%) in r²SCAN+rVV10, 0.33 (29%) in optB88-vdW and 0.29 (25%) in RPBE. In rev-vdW-DF2, all of them were too strong. RPBE's error is mostly that of NH₃ and two alkanes, which it binds too weakly or not at all. In rev-vdW-DF2, 7 differences between them of over 0.2 eV (0.61 on average) were 25% off, and 100% had the right sign. So rev-vdW-DF2 missed our pass mark (0.2 eV and 25%, with differences under 50% off and 85% right in sign). Trends between faces are barely tested. No measured case had a halogen, a precursor or a large ligand, or was on Mo or a compound.", "A random 75 early fragments were searched again, about three times as hard and from another seed. In rev-vdW-DF2 that found a state over 0.1 eV lower (3% of a mean formation energy) in 6 of them, by at most 0.8 eV. The larger ones among them had had about 50 to 65 starts on PET-MAD, where later ones have 112."], "first_starts_that_became_something_else_on_PET-MAD": {"CCHCC* + H*": 8, "CHCCHC*": 4, "cyclo[CCCHCH]*": 2, "cyclo[CCH(C)CH]*": 1}, "formation_energy_eV": {"reaction": "4 CH4(g) → CCHCHC* + 7 H2(g)", "rev-vdW-DF2": 3.58, "r²SCAN+rVV10": 3.9, "optB88-vdW": 3.78, "RPBE": 4.96, "range": "1.38 eV, 34% of their mean size (0.32 eV without RPBE)", "signs": "agree"}, "in_rev-vdW-DF2": {"bonded": "C to 2 Ir; C to 1 Ir (×2); C to 4 Ir", "bonds_to_the_slab_Å": {"C1–Ir(s)": [1.99, 2.0], "C2–Ir(s)": [2.28], "C4–Ir(s)": [2.21], "C6–Ir(s)": [2.12, 2.13, 2.24, 2.26]}, "own_bonds_Å": {"C1–C2": 1.44, "C2–H3": 1.09, "C2–C4": 1.45, "C4–H5": 1.09, "C4–C6": 1.45}, "bader_charge_e": -0.68, "bader_charges_e": {"C1": -0.34, "C2": -0.05, "H3": 0.09, "C4": -0.04, "H5": 0.09, "C6": -0.42}, "work_function_eV": {"clean": 5.81, "with_it": 5.21}, "d_band_centre_of_the_bonded_atoms_when_clean_eV": -2.02, "largest_move_of_a_slab_atom_Å": 0.22, "wavenumbers_cm-1": "165 234 261 313 419 437 480 539 753 831 879 1014 1097 1154 1277 1319 3072 3084", "poses_and_their_eV_above_it_on_the_structures_mesh": [["C to 2 Ir; C to 1 Ir (×2); C to 4 Ir", 0.0], ["C to 4 Ir; C to 1 Ir (×2); C to 2 Ir", 0.0], ["C to 4 Ir (×2); C to 1 Ir (×2)", 0.02], ["C to 3 Ir (×2); C to 1 Ir (×2)", 0.29]], "structure_Å": "C1 0.00 0.00 1.23; C2 -0.98 0.54 2.13; H3 -1.54 -0.08 2.83; C4 -1.11 1.98 2.13; H5 -1.76 2.49 2.85; C6 -0.38 2.67 1.09; Ir(s) 0.86 -1.40 0.12; Ir(s) 0.94 1.34 0.08; Ir(s) -1.92 1.28 0.20; Ir(s) 0.90 4.02 0.06; Ir(s) -1.80 4.04 0.03"}, "run_times": ["a search for a fragment's poses with the learned potential PET-MAD (86 atoms): 403 s on 16 vCPUs (Intel Xeon).", "relaxations with a learned potential, and not DFT (86 atoms): 19 s on one shared H100.", "rev-vdW-DF2 relaxation of a slab, 5 runs (80 to 86 atoms): 58 to 301 s each on 16 vCPUs (AMD EPYC, Intel Xeon).", "rev-vdW-DF2 single point on a slab, with a search for lower electronic states, 4 runs (80 to 86 atoms): 42 to 794 s each on 16 vCPUs (AMD EPYC, Intel Xeon).", "r²SCAN+rVV10 single point on a slab, with a search for lower electronic states, 2 runs (80 to 86 atoms): 183 to 184 s each on 16 vCPUs (AMD EPYC).", "optB88-vdW single point on a slab, with a search for lower electronic states, 2 runs (80 to 86 atoms): 51 to 99 s each on 16 vCPUs (AMD EPYC, Intel Xeon).", "RPBE single point on a slab, with a search for lower electronic states, 2 runs (80 to 86 atoms): 84 to 101 s each on 16 vCPUs (Intel Xeon).", "rev-vdW-DF2 force constants of an adsorbate by finite differences in the DFT code (86 atoms): 687 s on 16 vCPUs (AMD EPYC)."]}